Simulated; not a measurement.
{"formula": "ZrNbNi", "space_group": "P2_1/m", "property": "electric field gradients and quadrupole couplings", "method": {"name": "r²SCAN", "program": "our DFT code", "known_error": "In our tests on 74 crystals, 83 quadrupole couplings of various elements lay typically 10% from the measured ones, and within 25% four times in five, though small ones can be far off."}, "notes": ["The gradients are for atoms at rest. Vzz is the tensor's principal value of largest size. A coupling is the size of eQVzz/h, for the isotope's tabulated quadrupole moment Q (Stone, IAEA, INDC(NDS)-0833, 2021).", "The gradient at Ni is less sure than the known error says. In our repeats of gradients over 0.3 × 10²¹ V/m² that passed our other checks, our DFT code's and VASP's sizes differed by over a quarter at 17 of 48 sites of Ni and 12 of 44 of Ir, against 4% of all others."], "caution": "Some of these results are doubtful; see the notes after them.", "values": {"sites": {"Zr": {"Vzz_1e21_V_per_m2": 5.12, "asymmetry": 0.97, "isotope": "91Zr", "quadrupole_coupling_size_MHz": 21.8, "highest_NQR_line_MHz": 5.78}, "Nb": {"Vzz_1e21_V_per_m2": 7.55, "asymmetry": 0.4, "Vzz_axis": "along b", "isotope": "93Nb", "quadrupole_coupling_size_MHz": 58.4, "highest_NQR_line_MHz": 9.61}, "Ni": {"Vzz_1e21_V_per_m2": 4.71, "asymmetry": 0.19, "isotope": "61Ni", "quadrupole_coupling_size_MHz": 18.5, "highest_NQR_line_MHz": 9.29}}}, "structure": {"cell": {"a": 3.206, "b": 4.28, "c": 7.535, "beta": 93.61}, "sites": [["Zr", "2e", 0.216, 0.25, 0.1465], ["Nb", "2e", 0.752, 0.25, 0.506], ["Ni", "2e", 0.2825, 0.25, 0.7828]], "relaxed_in": "r²SCAN", "starting_structure": "a calculated one from the Alexandria database"}, "ground_state": {"method": "r²SCAN", "program": "our DFT code", "energy_above_hull_meV_per_atom": 84, "magnetic_order": "none"}, "notes_on_the_results": {"notes": ["By Löwdin's projections, Nb's d orbitals hold 4.47 electrons, and dxy + dx²−y² − (dxz + dyz)/2 − dz² is −0.20, with z along the axis of Vzz. These counts move charge from anions to cations, so they compare only between sites with like neighbours, and to about 0.03 electron. A positive imbalance makes Vzz more positive, but uneven p orbitals, which aren't counted, often outweigh it.", "At Zr and Ni, a coarser mesh of k-points may change the gradient by up to a quarter, or by 0.04 × 10²¹ V/m² where it is small.", "Where the asymmetry is near 1, Vzz's sign and axis say little."]}, "run_times": {"this_property": ["Our DFT code, r²SCAN single point with electric field gradients, 2 runs (6 atoms): 13 s (1,800 k-points) and 51 s (3,744 k-points) on 16 vCPUs.", "Our DFT code, r²SCAN single point (6 atoms, 840 k-points): 75 s on 4 vCPUs (Intel Xeon).", "Together these used 22 vCPU-minutes."]}}